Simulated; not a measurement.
{"formula": "CaSc2ZrO6", "space_group": "R3", "property": "refractive index and optical absorption", "method": {"name": "r²SCAN by independent particles, moved to HSE06's gap, without excitons, local fields, phonons or spin–orbit coupling", "program": "dft", "known_error": "In our tests on 54 crystals with direct gaps over 1.2 eV, it missed the refractive index measured below the gap by 3% on average, while Abbe numbers were about a quarter too high, and absorption near the edge was often only half the measured."}, "notes": ["The onsets share the error of HSE06's gap. In our tests on 19 crystals other than halides to which it gave over 6 eV, HSE06 missed the measured gap, mostly an edge of absorption, by 0.65 eV on average, and was usually too narrow.", "Coordinates of k are in the reciprocal axes of the conventional cell.", "The remaining notes are on the crystal's structure and ground state.", "The gap in r²SCAN is typically 20 to 30% too narrow, by our tests."], "structure": {"cell": {"a": 5.476, "c": 14.448}, "sites": [["Ca", "3a", 0, 0, 0], ["Sc", "3a", 0, 0, 0.2203], ["Sc", "3a", 0, 0, 0.7224], ["Zr", "3a", 0, 0, 0.5124], ["O", "9b", 0.0236, 0.3503, 0.7896], ["O", "9b", 0.0767, 0.7132, 0.2839]], "relaxed_in": "r²SCAN", "starting_structure": "a calculated one from the Alexandria database"}, "values": {"refractive_index_at_long_wavelengths": 1.97, "electronic_permittivity": 3.86, "refractive_index_at_589_nm": 2.0, "refractive_index_at_589_nm_by_polarisation": {"across c": 2.02, "along c": 1.96}, "birefringence_at_long_wavelengths": 0.053, "birefringence_at_589_nm": 0.057, "abbe_number": 41, "onset_of_direct_absorption_at_1_per_μm_eV": 6.19, "onset_above_band_gap_eV": 0.06, "onset_of_direct_absorption_at_10_per_μm_eV": 6.24, "direct_absorption_at_589_nm_per_μm": 0, "efficiency_of_an_ideal_solar_cell_0.5_μm_thick_by_direct_absorption_percent": 0.0}, "ground_state": {"method": "r²SCAN", "program": "dft", "energy_above_hull_meV_per_atom": 41, "magnetic_order": "none"}, "notes_on_the_results": {"notes": ["Every transition is moved up by 1.23 eV, which makes the least direct gap 6.19 eV, as in HSE06. The band gap in HSE06 is 6.13 eV, and without phonons nothing is absorbed between the two.", "The transition across r²SCAN's least direct gap, at the zone-boundary point k = (0.5, 0, 0.5), is weak: its Kane energy 2|p|²/m is 0.48 eV, as a mean over polarisations (0.37 across c and 0.70 along c). The first transition at that point whose mean Kane energy is 1 eV or more lies 1.43 eV higher. But absorption is strong just above that gap, so the transition across the least direct gap doesn't describe the edge.", "Up to 13 eV, the mean ε₂, smoothed by 0.1 eV, has peaks of 5.6 at 8.0 eV, 6.2 at 9.5 eV and 6.3 at 10.7 eV."]}, "run_times": {"this_property": ["HSE06 single point with band energies (10 atoms, 50 k-points, bands at 3 k-points): 35 s on 16 vCPUs (Intel Xeon).", "r²SCAN single point with independent-particle optics (10 atoms, 5×5×5 k-mesh, 89 bands, k·p interpolation between the k-points): 68 s on 4 vCPUs (Intel Xeon).", "r²SCAN single point with independent-particle optics (10 atoms, 5×5×5 k-mesh, 1 k-point for the optics, 39 empty bands): 24 s on 4 vCPUs (Intel Xeon).", "Together these used 15 vCPU-minutes."]}}